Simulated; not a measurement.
{"formula": "VRh2Pt", "space_group": "Amm2", "property": "Bader charges", "method": {"name": "r²SCAN, with Bader's analysis of the density", "program": "our DFT code", "known_error": "In our tests on over 100 crystals, our DFT code's and VASP's mean charges of an element differed by 0.01 e in the median, and by about 0.3 e at most, in perchlorates, where our DFT code's match a calculation with all the electrons."}, "notes": ["Sites are numbered by element in the order of the structure's list, and are given only where an element's atoms differ by 0.05 e or more.", "A Bader charge is not an oxidation state: in a salt it's usually smaller, and in an alloy it also counts how the atoms share the space.", "Our own script averages the atoms' charges, and gives any maximum of the density on a bond between two like atoms of a non-metal or metalloid to those atoms.", "Electrons between the atoms, as in an electride, count as an atom's unless the density has a maximum there.", "The values leave out spin–orbit coupling."], "values": {"mean_charges_e": {"V": 1.34, "Rh": -0.33, "Pt": -0.68}, "charges_of_unlike_sites_e": {"Rh1": -0.3, "Rh2": -0.3, "Rh3": -0.36}, "mean_basin_volumes_Å3": {"V": 9.0, "Rh": 14.7, "Pt": 16.7}}, "structure": {"cell": {"a": 4.309, "b": 5.424, "c": 9.446}, "sites": [["V", "2a", 0, 0, 0], ["V", "2b", 0.5, 0, 0.3408], ["Rh", "2a", 0, 0, 0.5033], ["Rh", "2b", 0.5, 0, 0.8397], ["Rh", "4d", 0, 0.2493, 0.2585], ["Pt", "4e", 0.5, 0.2475, 0.0895]], "relaxed_in": "r²SCAN", "starting_structure": "a calculated one from the Open Quantum Materials Database"}, "ground_state": {"method": "r²SCAN", "program": "our DFT code", "energy_above_hull_meV_per_atom": 3, "magnetic_order": "none"}, "run_times": {"this_property": ["Our DFT code, r²SCAN single point with Bader charges (8 atoms, 864 k-points): 94 s on 4 vCPUs (Intel Xeon)."]}}